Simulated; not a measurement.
{"material": "amorphous Ta₇₂Si₂₁Ti₇ oxide", "nominal_atomic_percent": {"O": 70.24, "Si": 6.25, "Ta": 21.43, "Ti": 2.08}, "how_its_cells_were_made": "The learned potential PET-MAD-S 1.6 cooled 6 melts of about 101 atoms (starting temperature 4200 to 4500 K) at 91 to 99 K/ps, with its pressure corrected to DFT's, to 45% of their starting temperature, and then to 300 K in a few ps. VASP, in r²SCAN+rVV10 without spin, then relaxed each glass's atoms and volume at 0 K. Springs kept the hot anions from pairing. So fast a quench leaves more disorder than a real glass has, and the composition may really crystallise or unmix.", "cell": "Number 4 of 6. One cell's values scatter about the glass's.", "atoms_in_the_cell": {"O": 71, "Si": 6, "Ta": 22, "Ti": 2}, "structure": {"method": "A learned potential's quench, last relaxed in r²SCAN+rVV10 by our DFT code.", "cubic_cell_side_angstrom": 11.304, "positions_angstrom": {"O": [[1.71, 5.36, 6.46], [0.3, 8.98, 10.2], [7.42, 2.43, 10.58], [8.87, 11.05, 10.42], [9.05, 7.72, 5.35], [4.22, 7.56, 1.87], [0.39, 1.55, 8.11], [2.88, 4.96, 9.29], [4.48, 10.04, 1.59], [0.04, 8.33, 7.21], [7.44, 10.7, 8.21], [6.84, 0.57, 6.0], [3.45, 1.0, 0.9], [5.0, 3.64, 7.76], [3.0, 5.04, 3.07], [9.64, 10.68, 3.16], [9.48, 10.14, 6.59], [9.49, 1.49, 5.51], [9.98, 2.61, 10.59], [2.64, 2.82, 3.75], [9.25, 6.18, 2.66], [6.92, 5.91, 5.88], [1.74, 10.43, 7.77], [3.73, 4.52, 5.37], [0.25, 4.26, 9.26], [6.89, 7.77, 3.46], [2.55, 1.06, 9.68], [5.78, 4.8, 10.73], [0.89, 0.28, 3.2], [2.53, 8.37, 6.24], [5.73, 5.23, 3.01], [2.49, 2.93, 7.47], [1.93, 0.78, 5.8], [4.5, 2.56, 10.39], [8.97, 1.41, 8.34], [7.26, 4.72, 8.7], [7.31, 3.21, 6.48], [6.39, 7.51, 9.37], [6.46, 0.46, 0.54], [8.96, 5.84, 10.33], [9.96, 3.19, 3.16], [9.08, 6.45, 7.63], [5.06, 7.93, 5.36], [4.19, 0.96, 7.19], [8.79, 1.51, 1.37], [7.02, 6.75, 0.79], [6.35, 1.64, 8.58], [10.93, 10.33, 0.88], [5.03, 2.5, 2.31], [10.92, 8.34, 3.45], [9.08, 8.7, 9.17], [3.98, 0.27, 3.64], [2.87, 8.82, 11.19], [2.14, 3.18, 0.02], [8.34, 9.52, 0.99], [10.0, 7.6, 0.5], [5.9, 10.26, 9.99], [4.62, 9.08, 7.62], [5.17, 2.61, 4.91], [9.78, 3.74, 7.29], [8.5, 4.16, 0.92], [6.69, 11.28, 3.01], [4.14, 6.45, 7.34], [9.36, 5.04, 5.2], [1.47, 6.66, 10.86], [0.52, 5.89, 4.14], [2.17, 8.04, 8.75], [11.3, 4.91, 0.69], [1.96, 9.21, 2.26], [0.61, 3.26, 5.13], [7.33, 8.52, 6.95]], "Si": [[1.7, 8.15, 10.29], [1.57, 8.86, 7.48], [4.04, 7.89, 6.62], [3.35, 8.89, 1.44], [8.71, 2.69, 0.3], [3.1, 1.91, 10.94]], "Ta": [[2.33, 1.01, 7.77], [2.37, 1.01, 4.08], [7.1, 6.07, 10.32], [0.15, 9.96, 2.58], [7.21, 0.41, 9.95], [8.15, 4.86, 6.91], [5.07, 0.5, 1.93], [10.07, 3.22, 4.89], [9.82, 9.26, 10.91], [10.15, 6.75, 4.14], [4.52, 3.87, 3.51], [9.45, 8.27, 7.33], [8.58, 0.42, 6.76], [8.24, 11.1, 2.0], [10.44, 2.69, 8.73], [1.44, 4.77, 10.54], [6.25, 9.17, 8.48], [9.68, 5.72, 0.83], [5.69, 1.98, 6.55], [5.88, 3.34, 9.46], [1.89, 4.63, 4.63], [3.21, 4.72, 7.42]], "Ti": [[6.86, 7.6, 5.3], [5.89, 6.9, 2.26]]}}, "density": {"method": "The volume that VASP's r²SCAN+rVV10 gave after the learned potential's quench.", "known_error": "It was 4% from the measured density (root mean square) in 45 oxide glasses and dense films.", "g_per_cm3": 6.19}, "thermal_conductivity": {"method": "Calculated by the harmonic theory of Allen and Feldman, in r²SCAN+rVV10 without spin, by our plane-wave PAW DFT code. That relaxed the cell's atoms again at its volume, to 0.003 eV/Å, and found its force constants by perturbation theory, at 500 eV and Γ. They were interpolated to 4×4×4 wavevectors, with the long-ranged forces of the Born charges. A mode's diffusivity sums its couplings to the others by the heat flux, and we gave that sum's delta function a Gaussian's standard deviation of 1.2 meV, which is four spacings of the lower half of the modes. The modes have Bose–Einstein statistics, and the structure is frozen at every temperature. Anharmonicity, the long free paths of sound waves, any electrons' heat and a film's interfaces are left out.", "known_error": "It usually reads low, and it failed its check on films. For about 55 bulk oxide glasses at room temperature, it gave a median 0.8 of the measured value, and 0.65 to 1.1 for eight in ten. About a quarter of those were measured as diffusivities, which we multiplied by our own heat capacities. For 19 oxide and nitride films the median was 0.8 too, but that range was 0.5 to 1.6, and it predicted the changes between one laboratory's films no better than assuming none. In–Zn and In–Ga–Zn oxides read 0.45 to 0.75, and no oxide of Hf or Zr could be checked. Other temperatures are nearly unchecked, and the cold values can be much lower still, as Si₃N₄'s was at 100 K.", "at_300_k_w_per_m_k": 0.605, "along_x_y_and_z_at_300_k_w_per_m_k": [0.641, 0.665, 0.509], "by_temperature_w_per_m_k": {"100 K": 0.315, "150 K": 0.423, "200 K": 0.5, "250 K": 0.559, "300 K": 0.605, "400 K": 0.668, "500 K": 0.707, "600 K": 0.732}}, "dielectric_response": {"method": "Perturbation theory in r²SCAN+rVV10 by our DFT code, on a shifted 2×2×2 mesh, with the ions' part from the harmonic modes at Γ. One soft mode can dominate that part in a cell.", "known_error": "These weren't themselves checked against measurements. In 356 oxide cells both constants were a median 2% above those of a method in VASP, whose static constant erred by about 25% against measured oxides. That one was 1.6 to 1.8 times too high for five of nine films with much La or Zr, and only 0.4 to 0.6 of the four highest measured constants, those of Nb₂O₅, SrTa₂O₆, LaLuO₃ and a bismuth borate.", "electronic_dielectric_constant": 3.78, "static_dielectric_constant": 13.4, "mean_born_charges_e": {"O": -2.32, "Si": 4.06, "Ta": 5.94, "Ti": 4.71}}, "run_times": ["r²SCAN+rVV10 relaxation, perturbation theory with a field and Allen–Feldman sums in our DFT code (101 atoms): 609 s on 16 vCPUs (AMD EPYC)."]}